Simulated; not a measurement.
{"formula": "BaMnO2Cl", "space_group": "Cmcm", "property": "refractive index and optical absorption", "method": {"name": "r²SCAN+U by independent particles, moved to HSE06's gap, without excitons, local fields, phonons or spin–orbit coupling", "program": "dft", "known_error": "We have no test on magnets, and in our tests on 54 other crystals with direct gaps over 1.2 eV, it missed the refractive index measured below the gap by 3% on average."}, "notes": ["In a magnet one shift for all transitions is crude, and those within an ion's own shell, which colour many such crystals, are missing.", "The onsets share the error of HSE06's gap. In our tests on 44 magnetic insulators of 3d metals, HSE06 missed the measured gap, mostly an edge of absorption, by 0.7 eV on average, and was usually too wide.", "Coordinates of k are in the reciprocal axes of the conventional cell.", "The remaining notes are on the crystal's structure and ground state.", "In our tests on oxides, the gap in r²SCAN with a U missed measured ones by 0.5 eV on average, and was about as often too wide as too narrow.", "r²SCAN+U can choose the wrong magnetic order, or give one to a crystal that really has none."], "structure": {"cell": {"a": 5.96, "b": 12.606, "c": 5.507}, "sites": [["Ba", "4c", 0, 0.1261, 0.25], ["Mn", "4c", 0, 0.4963, 0.25], ["O", "8e", 0.2836, 0, 0], ["Cl", "4c", 0, 0.735, 0.25]], "relaxed_in": "r²SCAN+U (U = 1.7 eV on Mn)", "starting_structure": "a calculated one from the Alexandria database"}, "values": {"refractive_index_at_long_wavelengths": 1.8, "electronic_permittivity": 3.26, "refractive_index_at_589_nm": 1.84, "refractive_index_at_589_nm_by_polarisation": {"along a": 1.86, "along b": 1.72, "along c": 1.92}, "birefringence_at_long_wavelengths": 0.187, "birefringence_at_589_nm": 0.207, "abbe_number": 35, "onset_of_direct_absorption_at_1_per_μm_eV": 5.02, "onset_above_band_gap_eV": 0.25, "onset_of_direct_absorption_at_10_per_μm_eV": 5.64, "direct_absorption_at_589_nm_per_μm": 0, "efficiency_of_an_ideal_solar_cell_0.5_μm_thick_by_direct_absorption_percent": 0.0}, "ground_state": {"method": "r²SCAN+U", "program": "dft", "energy_above_hull_meV_per_atom": 0, "magnetic_order": "antiferromagnetic"}, "notes_on_the_results": {"notes": ["Every transition is moved up by 1.42 eV, which makes the least direct gap 4.82 eV, as in HSE06. The band gap in HSE06 is 4.77 eV, and without phonons nothing is absorbed between the two.", "The transition across r²SCAN+U's least direct gap, at a point near k = (0.44, 0, 0.5), is weak: its Kane energy 2|p|²/m is 0.02 eV, as a mean over polarisations (0.00 along a, 0.00 along b and 0.07 along c). The first transition at that point whose mean Kane energy is 1 eV or more lies 1.07 eV higher.", "Some polarisation reaches 1 per μm at 4.86 eV, and at 5.36 eV all of them do, a spread of 0.50 eV. By axis, it is first reached at 5.20 eV along a, 5.36 eV along b and 4.86 eV along c. In between, the strongest absorption falls back to 1.3 per μm, at 5.12 eV.", "Up to 12 eV, the mean ε₂, smoothed by 0.1 eV, has 5 peaks, of which the lowest in energy and the most prominent are 3.3 at 5.8 eV, 3.1 at 7.4 eV, 3.0 at 8.3 eV and 4.5 at 10.0 eV."]}, "run_times": {"this_property": ["HSE06 single point with band energies (10 atoms, 36 k-points, bands at 6 k-points, spin-polarised): 24 s on 16 vCPUs (AMD EPYC).", "r²SCAN+U single point with independent-particle optics (10 atoms, 200 k-points, 100-point k-mesh for the optics, 104 bands, k·p interpolation between the k-points, spin-polarised): 3.2 min on 4 vCPUs (Intel Xeon).", "r²SCAN+U single point with independent-particle optics (10 atoms, 200 k-points, 1 k-point for the optics, 39 empty bands, spin-polarised): 2.6 min on 4 vCPUs (Intel Xeon).", "Together these used 30 vCPU-minutes."]}}